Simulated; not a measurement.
{"material": "amorphous SiO₂/largely crystalline HfO₂ with an oxide layer of 50% Lu and 50% Mo", "family": "dipole layers between amorphous silica and largely crystalline hafnia", "design": {"dopant": "Lu", "codopant": "Mo", "share": 50}, "added_cations_1e14_per_cm2": {"Lu": 3.63, "Mo": 3.63}, "method": "Learned potentials made this structure. NEP89 quenched the two films, and PET-MAD relaxed them, and then, with every mass set to 25 u, melted the middle of the stack at 5000 K, held it at 3200 K for 4.5 ps, cooled it to 1400 K in 9 ps and then to 100 K, and relaxed it. r²SCAN at 500 eV (PAW, Γ point, dipole correction) then relaxed it for up to 12 steps, towards 0.12 eV/Å. Atoms tagged 0 stayed where the potentials put them, and those tagged 2 moved as one body. The undoped stacks' and crystalline oxides' values were calculated beforehand in the DFT code, with the same PAW files. A threshold shift is the vacuum step of a blank, which is the same stack with a layer of HfO₂, less this stack's.", "check_against_measurements": "This method missed its check: for six elements, differences between mean shifts were 0.32 V off, where 0.25 was allowed and predicting no change gives 0.44. That supports a large change's direction, and not its size. The other quantities are unchecked. No measured shift was compared for Lu. No measured shift was compared for Mo.", "limits": "There is no silicon channel, gate metal or fixed charge, and the layer was put at the interface by hand. The potentials have no explicit long-range electrostatics. PET-MAD's energies favour large dipoles more than r²SCAN's do, so it probably exaggerates differences between layers. The slab's free faces can set its gap. The melt's height is fixed by an assumed volume for each oxide, which the added thickness mostly repeats.", "note": "This is one small glass. Its step scatters from glass to glass by 0.6 to 1.2 V, depending on the layer, so only the mean of many is a prediction. A state's shares are as the DFT code divides it among the atoms, and another division would give other shares.", "zero_of_the_shifts": "The blank only adds HfO₂ to HfO₂, which should shift nothing, yet its vacuum step lies 0.26 ± 0.05 V from that of the stack with no layer, for an unknown cause. So the zero of these shifts is unsure by about that much, and those from the blank were mostly more negative than the measured ones. This layer's mean shift is negative from the blank and positive from the stack with no layer, so the calculation doesn't show which way it moves a threshold.", "threshold_shift_of_all_cells_V": {"mean": -0.122, "standard_error": 0.081, "cells": 127, "mean_from_the_stack_with_no_layer": 0.147}, "r2SCAN": {"vacuum_step_hafnia_less_silica_eV": -0.969, "slab_gap_eV": 2.84, "highest_filled_state_shares": {"Si": 0.0, "O": 0.93, "Hf": 0.04, "Lu": 0.03, "Mo": 0.0}, "lowest_empty_state_shares": {"Si": 0.01, "O": 0.38, "Hf": 0.0, "Lu": 0.03, "Mo": 0.58}, "threshold_shift_V": -0.404, "largest_force_left_eV_per_angstrom": 0.073, "dopants": {"Lu": {"effective_coordination_number": 5.59, "oxygen_bond_angstrom": 2.214, "share_of_its_oxygens_on_Si": 0.33, "share_of_its_oxygens_on_Hf": 0.52}, "Mo": {"effective_coordination_number": 3.76, "oxygen_bond_angstrom": 1.774, "share_of_its_oxygens_on_Si": 0.25, "share_of_its_oxygens_on_Hf": 0.25}}, "Si_O_Si_bridges": 44, "oxygens_on_one_Si": 9, "O_O_bonds": 0}, "structure_from_the_learned_potentials": {"cell_angstrom": [10.5, 10.5, 30.0], "elements": "Si Si Si O Si O Si O O O O Si Si Si Si O O Si O Si Si O O Si O Si O O Si O O Si O Si O Si Si O Si Si Si O O O O O O O O Si O O O O Si O O O O O O O O O O O O O O O O O O Hf Hf O O O O O O O O O Hf O O O O O O O O Hf O O O Hf O Hf O O Hf O Hf Hf Hf O O O Hf O O Hf Hf O O Hf O O Hf Hf O O O Hf Hf O O Hf Hf O Hf O O O O Hf Hf O O Hf O O O Lu Mo Lu Mo O O Mo O O O O O O O O Lu O Mo O O O Lu O O O", "tags": "10111100011101110101110110100110100001000111000001010100100100000101011121111211211122212221211122121122112222222211222211212111121121211212122111111111111111111111111111", "positions_angstrom": [[2.9, 6.984, 11.531], [4.583, 10.281, 6.225], [6.729, 6.015, 10.784], [2.189, 2.344, 12.207], [8.726, 7.517, 14.325], [8.439, 3.633, 10.127], [7.96, 3.932, 8.61], [3.571, 0.845, 5.467], [2.392, 4.998, 7.729], [0.78, 1.893, 10.166], [5.848, 6.899, 9.747], [8.423, 4.232, 14.184], [2.43, 1.911, 5.984], [3.402, 1.324, 11.729], [4.611, 3.458, 10.343], [3.224, 0.814, 10.161], [4.439, 0.126, 7.827], [1.573, 3.136, 10.915], [9.932, 1.533, 7.483], [9.32, 3.62, 11.478], [10.126, 0.992, 10.939], [4.212, 7.991, 11.67], [4.771, 2.489, 9.005], [0.13, 8.547, 11.938], [5.762, 4.585, 10.721], [3.667, 1.329, 8.629], [2.942, 6.564, 9.949], [2.744, 3.464, 5.555], [8.448, 7.494, 6.781], [0.101, 2.127, 17.032], [3.812, 0.491, 12.993], [3.612, 7.319, 6.512], [3.026, 5.766, 12.578], [7.721, 10.218, 6.043], [0.664, 5.128, 5.863], [2.115, 6.365, 8.56], [6.062, 6.389, 8.25], [9.421, 2.056, 11.954], [2.249, 4.91, 6.104], [8.604, 1.15, 8.336], [9.87, 1.815, 5.879], [2.956, 3.779, 10.272], [9.799, 8.058, 10.658], [8.274, 6.152, 10.064], [9.361, 3.34, 5.542], [0.924, 1.578, 5.414], [7.606, 2.42, 8.152], [9.434, 7.773, 8.059], [8.337, 8.736, 5.741], [9.633, 6.987, 9.473], [4.711, 6.505, 7.39], [4.732, 2.407, 11.622], [7.852, 10.403, 7.656], [4.87, 8.261, 14.261], [9.651, 4.77, 6.285], [9.295, 4.494, 7.858], [0.562, 6.259, 9.162], [6.132, 10.405, 5.698], [3.072, 6.178, 5.455], [8.502, 4.506, 12.522], [4.128, 8.732, 5.925], [7.008, 7.414, 7.475], [8.808, 6.131, 5.951], [6.715, 4.896, 8.24], [2.352, 7.602, 7.521], [8.81, 7.921, 15.93], [8.712, 0.802, 5.3], [8.416, 5.922, 14.534], [2.51, 1.845, 7.611], [9.034, 0.633, 9.802], [6.657, 6.777, 12.205], [0.371, 4.171, 11.272], [8.669, 1.675, 24.627], [3.203, 6.873, 20.604], [8.521, 10.407, 20.618], [9.916, 7.959, 13.311], [7.273, 1.45, 20.376], [8.639, 3.426, 22.672], [7.249, 8.822, 20.399], [6.137, 10.005, 12.375], [0.985, 8.661, 24.7], [4.531, 8.641, 20.974], [7.014, 3.509, 19.024], [4.585, 6.86, 19.089], [4.794, 5.164, 23.157], [8.673, 8.668, 24.636], [8.636, 10.415, 22.68], [7.15, 6.824, 18.836], [5.914, 3.417, 22.86], [3.424, 1.668, 24.639], [8.642, 6.926, 22.671], [4.5, 1.721, 20.97], [0.669, 6.92, 22.871], [3.101, 3.424, 20.545], [10.43, 5.141, 17.086], [9.725, 5.237, 21.006], [3.425, 8.659, 24.627], [7.383, 6.917, 24.253], [2.048, 5.218, 20.776], [10.049, 5.172, 23.158], [1.78, 10.478, 18.972], [9.763, 7.035, 18.921], [7.378, 3.421, 24.253], [3.39, 6.897, 22.679], [8.443, 6.929, 20.513], [3.199, 10.44, 20.513], [10.049, 8.667, 23.17], [3.384, 10.42, 22.682], [3.385, 3.408, 22.673], [3.423, 5.155, 24.633], [10.05, 1.669, 23.165], [0.983, 1.67, 24.695], [0.98, 5.17, 24.691], [7.381, 10.419, 24.261], [5.686, 8.581, 19.111], [3.964, 8.598, 17.301], [0.662, 3.419, 22.874], [2.134, 10.415, 24.27], [6.234, 8.665, 24.684], [0.663, 10.417, 22.887], [8.358, 3.424, 20.554], [5.835, 5.172, 19.299], [6.228, 5.168, 24.682], [5.966, 1.877, 17.176], [8.67, 5.176, 24.624], [6.292, 3.475, 16.146], [5.68, 1.87, 19.143], [1.16, 8.552, 16.967], [9.713, 3.35, 19.163], [2.133, 6.911, 24.264], [0.523, 8.792, 19.203], [4.473, 3.528, 19.028], [4.793, 1.669, 23.163], [9.809, 8.651, 20.992], [6.231, 1.674, 24.686], [1.76, 3.32, 18.981], [6.17, 5.21, 17.088], [4.801, 8.663, 23.16], [0.574, 1.697, 19.326], [5.909, 10.418, 22.876], [2.002, 8.593, 20.597], [2.133, 3.415, 24.262], [5.915, 6.914, 22.862], [4.563, 5.166, 21.025], [9.928, 3.539, 14.333], [3.188, 4.755, 14.4], [7.479, 9.644, 15.825], [0.528, 5.093, 19.279], [2.606, 7.56, 17.094], [6.281, 0.182, 15.042], [7.12, 3.212, 14.197], [5.64, 8.38, 12.765], [4.8, 10.444, 19.143], [4.689, 3.344, 14.833], [6.81, 9.234, 17.443], [9.791, 1.625, 21.038], [7.251, 5.238, 20.795], [8.774, 0.189, 15.995], [8.377, 4.045, 16.093], [1.992, 1.641, 20.832], [5.573, 1.578, 13.589], [1.678, 3.775, 15.516], [0.026, 3.594, 16.118], [7.445, 8.5, 14.063], [9.737, 10.389, 19.021], [0.119, 10.186, 11.787], [8.318, 6.099, 17.082], [2.018, 6.824, 18.692], [2.89, 6.387, 15.783], [1.622, 7.95, 11.874]]}, "structure_after_r2SCAN": {"cell_angstrom": [10.5, 10.5, 30.0], "elements": "Si Si Si O Si O Si O O O O Si Si Si Si O O Si O Si Si O O Si O Si O O Si O O Si O Si O Si Si O Si Si Si O O O O O O O O Si O O O O Si O O O O O O O O O O O O O O O O O O Hf Hf O O O O O O O O O Hf O O O O O O O O Hf O O O Hf O Hf O O Hf O Hf Hf Hf O O O Hf O O Hf Hf O O Hf O O Hf Hf O O O Hf Hf O O Hf Hf O Hf O O O O Hf Hf O O Hf O O O Lu Mo Lu Mo O O Mo O O O O O O O O Lu O Mo O O O Lu O O O", "tags": "10111100011101110101110110100110100001000111000001010100100100000101011121111211211122212221211122121122112222222211222211212111121121211212122111111111111111111111111111", "positions_angstrom": [[3.057, 7.101, 11.435], [4.583, 10.281, 6.225], [6.778, 6.032, 10.771], [2.244, 2.326, 12.162], [8.916, 7.61, 14.202], [8.466, 3.659, 10.118], [7.96, 3.932, 8.61], [3.571, 0.845, 5.467], [2.392, 4.998, 7.729], [0.841, 1.931, 10.097], [5.88, 6.909, 9.743], [8.664, 4.316, 14.13], [2.43, 1.911, 5.984], [3.483, 1.332, 11.73], [4.656, 3.483, 10.322], [3.273, 0.807, 10.166], [4.439, 0.126, 7.827], [1.647, 3.145, 10.881], [9.932, 1.533, 7.483], [9.413, 3.667, 11.426], [10.198, 1.043, 10.888], [4.344, 8.133, 11.563], [4.771, 2.489, 9.005], [0.274, 8.621, 11.848], [5.822, 4.594, 10.701], [3.667, 1.329, 8.629], [3.02, 6.596, 9.885], [2.744, 3.464, 5.555], [8.448, 7.494, 6.781], [0.46, 2.281, 16.862], [3.966, 0.542, 12.995], [3.612, 7.319, 6.512], [3.242, 5.896, 12.478], [7.721, 10.218, 6.043], [0.664, 5.128, 5.863], [2.115, 6.365, 8.56], [6.062, 6.389, 8.25], [9.51, 2.107, 11.913], [2.249, 4.91, 6.104], [8.604, 1.15, 8.336], [9.87, 1.815, 5.879], [3.019, 3.83, 10.27], [9.87, 8.115, 10.625], [8.316, 6.189, 10.063], [9.361, 3.34, 5.542], [0.924, 1.578, 5.414], [7.606, 2.42, 8.152], [9.434, 7.773, 8.059], [8.337, 8.736, 5.741], [9.663, 7.015, 9.478], [4.711, 6.505, 7.39], [4.787, 2.445, 11.6], [7.852, 10.403, 7.656], [5.06, 8.393, 14.186], [9.651, 4.77, 6.285], [9.295, 4.494, 7.858], [0.582, 6.27, 9.171], [6.132, 10.405, 5.698], [3.072, 6.178, 5.455], [8.659, 4.601, 12.472], [4.128, 8.732, 5.925], [7.008, 7.414, 7.475], [8.808, 6.131, 5.951], [6.715, 4.896, 8.24], [2.352, 7.602, 7.521], [9.049, 8.066, 15.782], [8.712, 0.802, 5.3], [8.622, 6.024, 14.451], [2.51, 1.845, 7.611], [9.064, 0.659, 9.799], [6.702, 6.794, 12.188], [0.46, 4.202, 11.197], [9.016, 1.916, 24.425], [3.562, 7.102, 20.411], [8.876, 10.646, 20.423], [10.137, 8.022, 13.234], [7.631, 1.69, 20.198], [8.985, 3.667, 22.47], [7.612, 9.059, 20.198], [6.305, 10.078, 12.239], [1.331, 8.902, 24.498], [4.882, 8.871, 20.788], [7.37, 3.729, 18.798], [4.956, 7.088, 18.914], [5.14, 5.404, 22.955], [9.019, 8.909, 24.434], [8.983, 10.656, 22.478], [7.511, 7.044, 18.647], [6.26, 3.658, 22.658], [3.77, 1.909, 24.437], [8.988, 7.166, 22.469], [4.849, 1.955, 20.781], [1.015, 7.161, 22.669], [3.454, 3.661, 20.344], [10.769, 5.306, 16.858], [10.083, 5.476, 20.803], [3.771, 8.9, 24.425], [7.729, 7.158, 24.051], [2.401, 5.454, 20.58], [10.396, 5.413, 22.956], [2.132, 10.726, 18.781], [10.133, 7.252, 18.715], [7.724, 3.662, 24.051], [3.736, 7.138, 22.477], [8.809, 7.16, 20.31], [3.543, 10.669, 20.316], [10.396, 8.908, 22.968], [3.73, 10.661, 22.48], [3.731, 3.649, 22.471], [3.769, 5.396, 24.431], [10.396, 1.91, 22.963], [1.329, 1.91, 24.493], [1.326, 5.41, 24.489], [7.727, 10.66, 24.059], [6.04, 8.804, 18.936], [4.277, 8.812, 17.126], [1.008, 3.66, 22.672], [2.48, 10.656, 24.068], [6.58, 8.906, 24.482], [1.009, 10.657, 22.685], [8.715, 3.654, 20.348], [6.18, 5.395, 19.108], [6.575, 5.409, 24.48], [6.3, 1.985, 17.029], [9.016, 5.417, 24.422], [6.601, 3.625, 16.079], [6.032, 2.076, 18.988], [1.451, 8.805, 16.828], [10.064, 3.594, 18.957], [2.479, 7.152, 24.062], [0.858, 9.059, 18.989], [4.836, 3.741, 18.832], [5.139, 1.91, 22.961], [10.162, 8.897, 20.786], [6.577, 1.915, 24.484], [2.128, 3.557, 18.769], [6.472, 5.419, 16.918], [5.147, 8.904, 22.958], [0.932, 1.942, 19.122], [6.255, 10.659, 22.674], [2.356, 8.811, 20.36], [2.48, 3.656, 24.06], [6.261, 7.154, 22.66], [4.914, 5.39, 20.826], [10.197, 3.653, 14.191], [3.535, 4.966, 14.319], [7.765, 9.801, 15.636], [0.888, 5.333, 19.072], [2.903, 7.806, 16.896], [6.513, 0.287, 14.886], [7.38, 3.265, 14.136], [5.785, 8.482, 12.667], [5.142, 10.664, 18.969], [4.97, 3.48, 14.782], [7.157, 9.472, 17.29], [10.146, 1.866, 20.833], [7.609, 5.462, 20.589], [9.07, 0.347, 15.695], [8.677, 4.158, 15.969], [2.347, 1.884, 20.632], [5.7, 1.728, 13.575], [2.012, 3.904, 15.3], [0.376, 3.739, 15.93], [7.648, 8.597, 13.917], [10.08, 10.638, 18.818], [0.24, 10.251, 11.713], [8.649, 6.251, 16.927], [2.414, 7.002, 18.463], [3.146, 6.614, 15.593], [1.769, 8.049, 11.744]]}, "run_times": ["melt and quench of 2 cells with the learned potential PET-MAD, 64 runs (170 atoms): 2,502 to 6,261 s each on 4 vCPUs (AMD EPYC, Intel Xeon).", "r²SCAN relaxation, 128 runs (170 atoms): 121 to 1,230 s each on 16 vCPUs (AMD EPYC, Intel Xeon).", "HSE06 single point, 4 runs (170 atoms): 420 to 879 s each on 16 vCPUs (AMD EPYC)."]}